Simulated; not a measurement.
{"step": "IrF6* → IrF5* + F*", "face": "Ir(211)", "about": "Part of a network of reactions for the thermal atomic layer deposition of Ir on itself. The slab was cut from the crystal at rev-vdW-DF2's lattice (a = 3.859 Å), and is 8.5 Å thick, with its lowest 50% of atoms held. It has (111) terraces three atoms wide, between (100) steps. In rev-vdW-DF2's tests of this slab with Cl, CO and an adatom, a finer k-mesh than the energies' moved an energy of adsorption by up to 0.008 eV (0.4%), a wider cell (where the site was the same) by 0.009 eV (0.5%), and more held layers by 0.02 eV (1.2%), where the percentages are of those energies' mean size.", "method": "Plane-wave PAW DFT in our DFT code. rev-vdW-DF2 made the structures and vibrations, from starts that learned potentials proposed, and r²SCAN+rVV10, optB88-vdW and RPBE are single points on those structures. optB88-vdW is close kin to rev-vdW-DF2, so their agreement shows little, and RPBE has no dispersion, so it binds large fragments too weakly. A star marks what is adsorbed. Each fragment is alone in its cell on a clean face, where a film that grows is crowded and rough. Energies are electronic, with no zero-point energy unless they say so. The slab is Ir72, with its lowest 36 atoms held, in a cell of 1.09 nm² by 25 Å, with a dipole correction. Its k-mesh is 2×2 shifted for structures and 3×3 shifted for energies, which are extrapolated from a Gaussian smearing of 0.2 eV. Each energy had a search for lower electronic states. rev-vdW-DF2's also tested for a magnet, and the other methods have spin only where it found one. Wavenumbers are with the slab held still, so by the reduced mass the stretch of a bond to one of its atoms is too low, by up to about half where that atom is much the lighter. Reactants and products are each at their lowest found, and apart, from runs that aren't among those timed here. For a metal complex that any cycle doses, a whole silane, H2, O2, O3 and N2O, that is only among the forms in which it lands from the gas. Free molecules and solids were relaxed in rev-vdW-DF2 too, in cells and meshes of their own, and each method has one cutoff for them and the slab. Atoms count as bonded within 1.22 times the sum of their covalent radii plus 0.1 Å, and hollows of different stacking aren't told apart.", "search": "The learned potential PET-MAD began 18 scans and 40 guesses with the bonds half made, and refined the lowest, which it also tried at 24 other places. Another learned potential climbed from 32 copies of the lowest tops. DFT tried 4 of the lowest paths, and a lower one may exist. Moves between sites and conformers are taken to be faster than the step. One calculator jumped between all these structures, which is the likely cause of any warning on its trajectory's energy.", "known_errors": ["Against 15 barriers of small molecules on Ru, Rh, Ir and NiAl, derived from measurements (three are those of functionals that match molecular beams, one of them RPBE), the mean absolute error was 0.41 eV (46% of the mean size) in rev-vdW-DF2, 0.50 (55%) in r²SCAN+rVV10, 0.35 (39%) in optB88-vdW and 0.16 (18%) in RPBE. On average rev-vdW-DF2 put the 7 from the gas 0.56 eV (77%) too low, the 5 splittings on the surface 0.29 eV (31%) too low and the 3 recombinations 0.28 eV (22%) too high. In rev-vdW-DF2, 29 differences between them of over 0.2 eV (0.87 on average) were 58% off, and 86% had the right sign. So rev-vdW-DF2 missed our pass mark (0.2 eV and 25%, with differences under 50% off and 85% right in sign). RPBE met it. Trends between faces are barely tested. No measured case had a halogen, a precursor or a large ligand, or was on Mo or a silicide.", "In all 26 whole reactions that were checked against tabulated enthalpies (of metal halides, carbonyls and RuO₄), all four methods put the way from the gaseous precursor to the film too far uphill, by a mean 1.6 to 1.9 eV a molecule (47% to 57% of the mean size). Their spread doesn't show this error, and how it's shared among the steps is unknown.", "A random 162 steps were searched again on PET-MAD alone, about three times as hard and from another seed. In rev-vdW-DF2 its top was over 0.1 eV lower (about 14% of a typical barrier) in 24, and that much higher in 11. Only 10 of the lower ones were converged saddles that lead to the products, and those were at most 0.5 eV lower.", "As a test of the program alone, VASP made r²SCAN+rVV10 single points on the same structures for 1099 steps of smaller fragments without spin. Its barriers differed from our DFT code's by a mean 0.004 eV (0.6% of their mean size), and by at most 0.03."], "outcome": "The top is a saddle that was converged on DFT's forces, with a negative curvature along its mode. DFT relaxations from its two sides gave the structures before and after it. Those could stop at 0.05 eV/Å, so either may be a shelf and no true minimum.", "top_above_the_reactants_eV": {"rev-vdW-DF2": 0.0, "r²SCAN+rVV10": -0.03, "optB88-vdW": -0.01, "RPBE": 0.03, "range": "0.06 eV, of values near zero (0.03 eV without RPBE)"}, "top_above_the_free_molecule_eV": {"rev-vdW-DF2": -2.92, "r²SCAN+rVV10": -3.5, "optB88-vdW": -3.08, "RPBE": -1.72, "range": "1.78 eV, 63% of their mean size (0.58 eV without RPBE)", "signs": "agree"}, "reaction_energy_eV": {"rev-vdW-DF2": -1.56, "r²SCAN+rVV10": -1.84, "optB88-vdW": -1.53, "RPBE": -1.09, "range": "0.75 eV, 50% of their mean size (0.31 eV without RPBE)", "signs": "agree"}, "rates": {"about": "By transition-state theory, at kT/h over the highest in free energy of the top and the two sides, with no tunnelling, diffusion or count of equivalent paths. Where two fragments meet, a constant is per site, and is to be multiplied by both coverages. The adsorbate's atoms vibrate harmonically on a rigid slab, with imaginary modes and those under 50 cm⁻¹ raised to that, which understates the entropy of what is loosely bound.", "°C": [200, 300, 400], "forward": {"rev-vdW-DF2_zero_point_change_to_the_top_eV": -0.01, "rev-vdW-DF2_prefactor_over_the_top_at_300_°C_per_s": "1.9e+12", "log10_rate_constant_per_s": {"rev-vdW-DF2": [12.4, 12.4, 12.4], "r²SCAN+rVV10": [12.8, 12.7, 12.7], "optB88-vdW": [12.5, 12.5, 12.4], "RPBE": [12.0, 12.1, 12.1], "range": [0.8, 0.6, 0.6], "range_without_RPBE": [0.4, 0.3, 0.3]}}, "backward": {"rev-vdW-DF2_zero_point_change_to_the_top_eV": 0.02, "rev-vdW-DF2_prefactor_over_the_top_at_300_°C_per_s": "2.3e+12", "log10_rate_constant_per_s": {"rev-vdW-DF2": [-4.4, -1.5, 0.6], "r²SCAN+rVV10": [-7.0, -3.6, -1.3], "optB88-vdW": [-4.0, -1.1, 0.9], "RPBE": [0.2, 2.3, 3.8], "range": [7.2, 5.9, 5.1], "range_without_RPBE": [3.0, 2.5, 2.2]}}, "from_the_gas": {"about": "Of an ideal gas that is trapped at every collision, and then either leaves or takes this step, on 15 sites a nm².", "collisions_per_site_and_s_at_10_Pa": [4600.0, 4200.0, 3900.0], "log10_chance_per_collision": {"rev-vdW-DF2": [0.0, 0.0, 0.0], "r²SCAN+rVV10": [0.0, 0.0, 0.0], "optB88-vdW": [0.0, 0.0, 0.0], "RPBE": [0.0, 0.0, 0.0], "range": [0.0, 0.0, 0.0], "range_without_RPBE": [0.0, 0.0, 0.0]}}}, "in_rev-vdW-DF2": {"apart": {"IrF6*": "Ir to 1 Ir; F to 1 Ir (×3)", "IrF5*": "Ir to 2 Ir; F to 1 Ir (×3)", "F*": "F to 2 Ir"}, "along_the_path": {"before": {"eV_against_the_top_on_the_structures_mesh": -0.01, "parting_Ir1–F2_Å": 2.12, "bonded": "Ir to 1 Ir; F to 1 Ir (×3)"}, "top": {"eV_against_the_top_on_the_structures_mesh": 0.0, "parting_Ir1–F2_Å": 2.19, "bonded": "Ir to 1 Ir; F to 1 Ir (×3)"}, "after": {"eV_against_the_top_on_the_structures_mesh": -0.66, "parting_Ir1–F2_Å": 3.74, "bonded": "Ir to 1 Ir; F to 1 Ir (×3)"}}, "at_the_top": {"bonds_to_the_slab_Å": {"Ir1–Ir(s)": [2.63], "F2–Ir(s)": [2.1], "F4–Ir(s)": [2.1], "F6–Ir(s)": [2.06]}, "own_bonds_Å": {"Ir1–F2": 2.19, "Ir1–F3": 1.87, "Ir1–F4": 2.12, "Ir1–F5": 1.88, "Ir1–F6": 2.11, "Ir1–F7": 1.9}, "bader_charge_e": -1.33, "bader_charges_e": {"Ir1": 1.85, "F2": -0.56, "F3": -0.47, "F4": -0.58, "F5": -0.49, "F6": -0.57, "F7": -0.52}, "work_function_eV": {"clean": 5.53, "with_it": 7.08}, "d_band_centre_of_the_bonded_atoms_when_clean_eV": -2.03, "largest_move_of_a_slab_atom_Å": 0.11, "wavenumbers_cm-1": "11i 39 48 94 101 112 182 192 201 225 235 245 260 335 358 392 411 414 612 624 639", "structure_Å": "Ir1 0.00 0.00 2.50; F2 2.07 -0.09 1.77; F3 -1.58 0.08 3.49; F4 -1.44 -1.04 1.34; F5 1.00 0.90 3.81; F6 -0.70 1.94 2.05; F7 0.52 -1.75 3.00; Ir(s) 0.93 0.28 0.05; Ir(s) -1.48 -0.58 -0.70; Ir(s) -1.19 2.06 0.05"}}, "notes": ["In r²SCAN+rVV10 the top lies below the reactants or the products, so the barrier is only the rise to the higher of those."], "run_times": ["a search for a fragment's poses with the learned potential PET-MAD (79 atoms): 738 s on 16 vCPUs (AMD EPYC).", "a search for a step's saddles with the learned potential PET-MAD (79 atoms): 611 s on 16 vCPUs (AMD EPYC).", "rev-vdW-DF2 search for a saddle and its ends in our DFT code, with the learned potential PET-MAD choosing the steps, 2 runs (79 atoms): 719 to 1,990 s each on 16 vCPUs (AMD EPYC, Intel Xeon).", "rev-vdW-DF2 relaxation of a slab in our DFT code (72 atoms): 37 s on 16 vCPUs (AMD EPYC).", "rev-vdW-DF2 single point on a slab in our DFT code, with a search for lower electronic states, 3 runs (72 to 79 atoms): 23 to 396 s each on 16 vCPUs (AMD EPYC).", "r²SCAN+rVV10 single point on a slab in our DFT code, with a search for lower electronic states, 2 runs (72 to 79 atoms): 120 to 458 s each on 16 vCPUs (AMD EPYC, Intel Xeon).", "optB88-vdW single point on a slab in our DFT code, with a search for lower electronic states, 2 runs (72 to 79 atoms): 48 to 168 s each on 16 vCPUs (AMD EPYC).", "RPBE single point on a slab in our DFT code, with a search for lower electronic states, 2 runs (72 to 79 atoms): 37 to 44 s each on 16 vCPUs (AMD EPYC).", "searches for saddles and their ends with a learned potential, and not DFT (79 atoms): 16 s on one shared H100.", "rev-vdW-DF2 force constants of an adsorbate by finite differences in our DFT code, 2 runs (79 atoms): 352 to 421 s each on 16 vCPUs (AMD EPYC)."]}